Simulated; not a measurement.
{"formula": "V2O5", "space_group": "Cc", "property": "piezoelectric response", "method": {"name": "r²SCAN, from the Berry phases and stresses of strained cells, the Born charges and the vibrations at Γ, at 0 K", "program": "dft", "known_error": "In our tests of r²SCAN on three crystals like wurtzite, d₃₃ was 2 to 20% from the measured one, and a soft crystal's coefficients, or those whose electrons' and atoms' parts largely cancel, can be much further off."}, "notes": ["The coefficients are the independent ones of one domain, in Voigt's notation, with x along a and y in the plane of a and b. e is for a held strain, and d for a free crystal. Both change sign in the inverted crystal.", "The remaining notes are on the crystal's structure and ground state.", "The gap in r²SCAN is typically 20 to 30% too narrow, by our tests."], "caution": "The crystal's structure or ground state is in some doubt; see the notes after the results.", "structure": {"cell": {"a": 7.603, "b": 7.31, "c": 7.568, "beta": 116.41}, "sites": [["V", "4a", 0, 0.1266, 0], ["V", "4a", 0.2024, 0.2708, 0.7061], ["O", "4a", 0.1191, 0.2632, 0.9038], ["O", "4a", 0.1623, -0.0197, 0.1732], ["O", "4a", 0.3306, 0.5039, 0.3222], ["O", "4a", 0.3906, 0.245, 0.6119], ["O", "4a", 0.5167, 0.1575, 0.0203]], "relaxed_in": "r²SCAN", "starting_structure": "a calculated one from the Open Quantum Materials Database"}, "values": {"largest_longitudinal_e_C_per_m2": 0.83, "largest_longitudinal_d_pC_per_N": 33.5, "largest_shear_d_pC_per_N": 30.8, "size_of_hydrostatic_d_pC_per_N": 29.5, "largest_longitudinal_g_mV_m_per_N": 198, "largest_thickness_coupling_k2_percent": 14.8, "largest_shear_thickness_coupling_k2_percent": 11.2, "largest_clamped_film_e31f_C_per_m2": 0.62, "largest_harvesting_figure_GPa": 2.3, "e_C_per_m2": {"e11": -0.51, "e12": -0.07, "e13": -0.09, "e15": -0.16, "e24": -0.01, "e26": -0.22, "e31": -0.2, "e32": -0.12, "e33": -0.7, "e35": -0.22}, "d_pC_per_N": {"d11": -7.0, "d12": 4.3, "d13": -4.8, "d15": -15.0, "d24": -3.9, "d26": -5.5, "d31": -1.6, "d32": -0.9, "d33": -26.1, "d35": -26.4}, "elastic_constants_GPa": {"C11": 160, "C12": 39.5, "C13": 38.2, "C22": 45.7, "C23": 1.5, "C33": 53.3, "C44": 12.6, "C55": 39.1, "C66": 44.6, "C15": -41.3, "C25": -0.7, "C35": -28.5, "C46": -6.5}}, "ground_state": {"method": "r²SCAN", "program": "dft", "energy_above_hull_meV_per_atom": 15, "magnetic_order": "none"}, "notes_on_the_results": {"notes": ["The longitudinal e is largest in size along (x, y, z) = (0.48, 0.00, 0.88), at −0.83 C/m². Of that, +0.02 comes from the electrons with the atoms held, and −0.85 from the atoms' shifts, to which the vibration at 257 cm⁻¹ (79% O and 21% V, by kinetic energy) gives −0.76.", "A plate's most nearly longitudinal thickness vibration has a coupling k² of up to 14.8%, with the plate's normal along (x, y, z) = (0.43, 0.00, 0.90). Along it, the static permittivity with the cell held is 16.1, and the stiffness against stretching is 28 GPa. A shear thickness vibration's k² is up to 11.2%, with the normal along (x, y, z) = (0.14, 0.00, 0.99). Its motion is along (x, y, z) = (0.86, 0.00, 0.51), with an e of 0.62 C/m² in size and a stiffness at zero field of 18.1 GPa. The static permittivity along that normal is 18.7.", "In a film that its substrate holds in the plane, the transverse coefficient e₃₁,f, which is the charge on its faces for a stretch in the plane, is up to 0.62 C/m² in size, with the film's normal along (x, y, z) = (0.44, 0.00, 0.90). With that normal, e₃₁,f is +0.62 C/m² for a stretch along (x, y, z) = (0.90, 0.00, −0.44), against +0.12 for one across that. Of the +0.62, −0.22 comes from the electrons with the atoms held, and +0.84 from the atoms' shifts, to which the vibration at 753 cm⁻¹ (64% O and 36% V, by kinetic energy) gives +0.54. The harvesting figure e₃₁,f²/ε is up to 2.3 GPa, with the normal along (x, y, z) = (0.44, 0.00, 0.90), where the film's relative permittivity is 18.8.", "In size, the largest longitudinal d is 33.5 pC/N, along (x, y, z) = (0.42, 0.00, 0.91). The largest voltage coefficient g of a plate with electrodes on its faces, which is d over the free crystal's permittivity, both along its normal, is 198 mV m/N, along (x, y, z) = (0.47, 0.00, 0.88). The largest shear coefficient of any cut is 30.8 pC/N in size, with the field along (x, y, z) = (−0.26, 0.00, 0.97), and the shear in a plane that contains the field. The hydrostatic coefficient, which is the polarisation that an equal pressure on all sides gives, is 29.5 pC/N in size.", "The remaining notes are on the crystal's structure and ground state.", "The crystal lies 15 meV per atom above another structure of this formula, one from our own calculations in space group P4/n."]}, "run_times": {"this_property": ["r²SCAN DFPT Γ-point phonons, permittivity and Born charges with their ground state (14 atoms, 100 k-points, further k-points of its own for the field's response): 50 s on 16 vCPUs (AMD EPYC).", "r²SCAN single point with Berry-phase polarisation, 9 runs (14 atoms, 100 k-points): 49 to 99 s each on 4 vCPUs, summing to 9.9 min.", "Together these used 53 vCPU-minutes."]}}